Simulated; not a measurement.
{"formula": "TlMoHCl6", "space_group": "P1", "property": "relaxed structure and formation energy", "method": {"name": "r²SCAN+U+rVV10 (U = 2.7 eV on Mo)", "program": "our DFT code", "known_error": "On oxides and halides with a U in our tests, it missed measured formation enthalpies by 0.03 eV per atom and volumes by 2% on average. Its competing phases and elements may have used any of our builds. Put on one zero, their energies agreed within 0.13 meV per atom in nine of ten, but about one magnetic run in fifty ended in another state."}, "notes": ["DFT took every step of the relaxation. No distortion of lower symmetry was looked for, except any that an order of spins or orbitals brings, so the crystal may be unstable against one.", "The values with spin–orbit coupling rest on a further run, with no atom moved and the spins started along c. All the others leave it out. In our tests on six compounds, our DFT code and VASP differed by 0.01 eV per atom on average in the coupling's effect on the formation energy.", "The hull is built from a list of measured and predicted phases of these elements, in the same method. Most of those were relaxed by a learned potential and then loosely by DFT, which in a few left the potential's cell as it was.", "The energies of the metals with a U, and of O₂, F₂ and Cl₂, each have a shift that is fitted to measured formation enthalpies.", "A label such as Cl1 counts that element's sites, in the structure's order.", "Our list of phases has no other structure of this formula, so none was compared.", "Its gap is called direct or indirect in the zone of the magnetic cell, which is twice as large as the crystal's primitive cell and folds its bands.", "r²SCAN+U+rVV10 can choose the wrong magnetic order, or give one to a crystal that really has none."], "caution": "Some of these results are doubtful; see the notes after them.", "values": {"formation_energy_eV_per_atom": -0.973, "energy_above_hull_meV_per_atom": 71, "band_gap_eV": 1.18, "gap_is_direct": false, "least_direct_gap_eV": 1.38, "density_g_per_cm3": 3.72, "volume_Å3_per_atom": 25.48, "magnetic_order": "antiferromagnetic", "kind_of_order_is_decided_in_this_method": true, "net_moment_μB_per_formula_unit": 0.0, "formation_energy_with_spin_orbit_eV_per_atom": -0.952, "band_gap_with_spin_orbit_eV": 1.18, "dimensions_of_bonding": 3, "is_polar": true, "nearest_neighbours_Å": {"H–Cl": 1.42, "Mo–Cl": 2.34, "Tl–Cl": 3.21}, "neighbours": {"Tl": "9 Cl at 3.21 to 3.72 Å", "Mo": "6 Cl at 2.34 to 2.51 Å [MoCl₆ octahedron]", "H": "2 Cl at 1.42 and 1.75 Å (176° apart)", "Cl1 and Cl5": "1 Mo at 2.34 to 2.35 Å and 1 Tl at 3.21 to 3.23 Å (Mo–Cl–Tl 109°)", "Cl2": "1 H at 1.75 Å, 1 Mo at 2.44 Å and 2 Tl at 3.23 and 3.63 Å", "Cl3": "1 H at 1.42 Å, 1 Mo at 2.51 Å and 1 Tl at 3.72 Å (Mo–Cl–Tl 93°)", "Cl4 and Cl6": "1 Mo at 2.37 to 2.39 Å and 2 Tl at 3.30 to 3.48 Å"}, "lowest_mixture_of_other_formulas": [{"formula": "Tl2MoCl6", "space_group": "I4/mmm", "share_of_atoms": 0.333, "formation_energy_eV_per_atom": -1.194, "structure_is_from": "OQMD"}, {"formula": "TlMoCl6", "space_group": "R3", "share_of_atoms": 0.296, "formation_energy_eV_per_atom": -1.094, "structure_is_from": "our own calculations"}, {"formula": "HCl", "space_group": "Cmc2_1", "share_of_atoms": 0.222, "formation_energy_eV_per_atom": -0.576, "structure_is_from": "the Materials Project"}, {"formula": "MoCl3", "space_group": "P-31c", "share_of_atoms": 0.148, "formation_energy_eV_per_atom": -1.309, "structure_is_from": "the Materials Project"}], "energy_above_that_mixture_meV_per_atom": 71}, "structure": {"cell": {"a": 6.155, "b": 6.211, "c": 6.698, "alpha": 97.3, "beta": 100.68, "gamma": 111.15}, "sites": [["Tl", "1a", 0, 0, 0], ["Mo", "1a", 0.8778, 0.38, 0.4816], ["H", "1a", 0.8473, 0.8563, 0.4749], ["Cl", "1a", 0.1987, 0.6671, 0.7425], ["Cl", "1a", 0.0941, 0.1189, 0.4993], ["Cl", "1a", 0.6517, 0.6449, 0.4691], ["Cl", "1a", 0.5624, 0.0877, 0.2087], ["Cl", "1a", 0.6801, 0.22, 0.7283], ["Cl", "1a", 1.0589, 0.5396, 0.2209]], "relaxed_in": "r²SCAN+U+rVV10 (U = 2.7 eV on Mo)", "before_relaxation": {"source": "a calculated one from the Alexandria database", "space_group": "P1", "cell": {"a": 6.425, "b": 6.67, "c": 7.215, "alpha": 96.61, "beta": 112.39, "gamma": 102.08}, "sites": [["Tl", "1a", 0, 0, 0], ["Mo", "1a", 0.8605, 0.4246, 0.429], ["H", "1a", 0.3827, 0.4559, 0.4327], ["Cl", "1a", 0.1331, 0.7162, 0.6834], ["Cl", "1a", 0.1705, 0.2568, 0.4655], ["Cl", "1a", 0.5433, 0.6081, 0.3969], ["Cl", "1a", 0.5826, 0.1328, 0.161], ["Cl", "1a", 0.7693, 0.2584, 0.6684], ["Cl", "1a", 0.9195, 0.5819, 0.1683]]}}, "notes_on_the_results": {"notes": ["The crystal's relaxation moved far from the starting structure.", "Through its 9 Cl, Tl shares a face with 1 Mo, edges with 2 Mo, and corners with 6 Tl and 2 Mo. Through its 6 Cl, Mo shares a face with 1 Tl, edges with 2 Tl, and corners with 2 Tl.", "The formation energy is relative to hcp Tl, Mo's fitted energy, H₂ molecules and Cl₂'s fitted energy.", "Occupations of the d shells' natural orbitals, out of 1 for each spin, with U = 2.7 eV on Mo: Mo, majority 0.99, 0.98, 0.47, 0.38, 0.35 and minority 0.40, 0.35, 0.22, 0.15, 0.14.", "The electrons with a U may settle in several states, and this is the lowest that a search found in this cell.", "The gap in r²SCAN+U+rVV10 may be too narrow, but a U on Mo or W can also open a gap in a crystal that is really a metal."]}, "run_times": {"relaxation_and_ground_state": ["The learned potential PET-MAD, first guess at the structure, which DFT may not use (9 atoms): 10 s on 4 vCPUs (AMD EPYC).", "Our DFT code, r²SCAN+U+rVV10 single point, 26 runs (spin-polarised): from 5 s (18 atoms, 18 k-points, light settings) to 13 s (9 atoms, 80 k-points, light settings) on 16 vCPUs, summing to 3.9 min.", "Our DFT code, r²SCAN+U+rVV10 single point, 18 runs (9 atoms): from 8 s (36 k-points, light settings) to 25 s (36 k-points, spin-polarised, light settings) on 4 vCPUs (Intel Xeon), summing to 5.6 min.", "Our DFT code, r²SCAN+U+rVV10 search for the lowest filling of the orbitals, 4 runs (spin-polarised, light settings): from 31 s (18 atoms, 8 k-points) to 2.7 min (9 atoms, 12 k-points) on 4 vCPUs (Intel Xeon), summing to 5.6 min.", "Our DFT code, r²SCAN+U+rVV10 relaxation, 11 runs (spin-polarised): from 12 s (9 atoms, 36 k-points, 2 steps) to 34 s (9 atoms, 48 k-points, 6 steps) on 16 vCPUs, summing to 3.9 min.", "Our DFT code, r²SCAN+U+rVV10 single point with band energies, 3 runs (18 atoms, spin-polarised): from 12 s (12 k-points, bands at 14 k-points) to 42 s (90 k-points, bands at 44 k-points) on 16 vCPUs, summing to 85 s.", "Our DFT code, r²SCAN+U+rVV10+SOC single point with band energies (18 atoms, 12 k-points, bands at 14 k-points): 27 s on 16 vCPUs (Intel Xeon).", "Together these used 3.3 vCPU-hours."]}}